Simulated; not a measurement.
{"step": "cyclo[CH2CH2CHCHCH]* → CpH* + H*", "abbreviations": {"CpH": "cyclopentadiene, C5H6"}, "face": "CoSi₂(111)", "about": "Part of a network of reactions for the thermal atomic layer deposition of CoSi2 on itself. The slab was cut from the crystal at rev-vdW-DF2's lattice (a = 5.349 Å), and is 10.7 Å thick, with its lowest 50% of atoms held and Si outermost. In rev-vdW-DF2 it had the lowest surface energy of 18 endings of 9 low-index faces that aren't polar, each in its smallest cell, at chemical potentials midway between those of the film's equilibria with its two neighbouring solids. In rev-vdW-DF2's tests of this slab with Cl, CO and an adatom, a finer k-mesh than the energies' moved an energy of adsorption by up to 0.02 eV (1.6%), a wider cell (where the site was the same) by 0.01 eV (1.2%), and more held layers by 0.09 eV (7.5%), where the percentages are of those energies' mean size.", "method": "Plane-wave PAW DFT in our DFT code. rev-vdW-DF2 made the structures and vibrations, from starts that learned potentials proposed, and r²SCAN+rVV10, optB88-vdW and RPBE are single points on those structures. optB88-vdW is close kin to rev-vdW-DF2, so their agreement shows little, and RPBE has no dispersion, so it binds large fragments too weakly. A star marks what is adsorbed. Each fragment is alone in its cell on a clean face, where a film that grows is crowded and rough. Energies are electronic, with no zero-point energy unless they say so. The slab is Co36Si72, with its lowest 54 atoms held, in a cell of 1.12 nm² by 27.5 Å, with a dipole correction. Its k-mesh is 2×2 shifted for structures and 3×3 shifted for energies, which are extrapolated from a Gaussian smearing of 0.2 eV. Each energy had a search for lower electronic states. rev-vdW-DF2's also tested for a magnet, and the other methods have spin only where it found one. Wavenumbers are with the slab held still, so by the reduced mass the stretch of a bond to one of its atoms is too low, by up to about half where that atom is much the lighter. Reactants and products are each at their lowest found, and apart, from runs that aren't among those timed here. Atoms count as bonded within 1.22 times the sum of their covalent radii plus 0.1 Å, and hollows of different stacking aren't told apart.", "search": "The learned potential PET-MAD began 18 scans and 40 guesses with the bonds half made, and refined the lowest, which it also tried at 24 other places. Another learned potential climbed from 32 copies of the lowest tops. DFT tried 2 of the lowest paths, and a lower one may exist. Moves between sites and conformers are taken to be faster than the step. One calculator jumped between all these structures, which is the likely cause of any warning on its trajectory's energy.", "known_errors": ["Against 15 barriers of small molecules on Ru, Rh, Ir and NiAl, derived from measurements (three are those of functionals that match molecular beams, one of them RPBE), the mean absolute error was 0.41 eV (46% of the mean size) in rev-vdW-DF2, 0.50 (55%) in r²SCAN+rVV10, 0.35 (39%) in optB88-vdW and 0.16 (18%) in RPBE. On average rev-vdW-DF2 put the 7 from the gas 0.56 eV (77%) too low, the 5 splittings on the surface 0.29 eV (31%) too low and the 3 recombinations 0.28 eV (22%) too high. In rev-vdW-DF2, 29 differences between them of over 0.2 eV (0.87 on average) were 58% off, and 86% had the right sign. So rev-vdW-DF2 missed our pass mark (0.2 eV and 25%, with differences under 50% off and 85% right in sign). RPBE met it. Trends between faces are barely tested. No measured case had a halogen, a precursor or a large ligand, or was on Mo or a silicide.", "A random 162 steps were searched again on PET-MAD alone, about three times as hard and from another seed. In rev-vdW-DF2 its top was over 0.1 eV lower (about 14% of a typical barrier) in 24, and that much higher in 11. Only 10 of the lower ones were converged saddles that lead to the products, and those were at most 0.5 eV lower.", "As a test of the program alone, VASP made r²SCAN+rVV10 single points on the same structures for 1099 steps of smaller fragments without spin. Its barriers differed from our DFT code's by a mean 0.004 eV (0.6% of their mean size), and by at most 0.03."], "outcome": "The top is a saddle that was converged on DFT's forces, with a negative curvature along its mode. DFT relaxations from its two sides gave the structures before and after it. Those could stop at 0.05 eV/Å, so either may be a shelf and no true minimum.", "top_above_the_reactants_eV": {"rev-vdW-DF2": 0.73, "r²SCAN+rVV10": 0.83, "optB88-vdW": 0.66, "RPBE": 0.66, "range": "0.17 eV, 24% of their mean size (0.17 eV without RPBE)"}, "reaction_energy_eV": {"rev-vdW-DF2": 0.14, "r²SCAN+rVV10": 0.07, "optB88-vdW": 0.17, "RPBE": 0.27, "range": "0.20 eV, 123% of their mean size (0.10 eV without RPBE)", "signs": "agree"}, "rates": {"about": "By transition-state theory, at kT/h over the highest in free energy of the top and the two sides, with no tunnelling, diffusion or count of equivalent paths. Where two fragments meet, a constant is per site, and is to be multiplied by both coverages. The adsorbate's atoms vibrate harmonically on a rigid slab, with imaginary modes and those under 50 cm⁻¹ raised to that, which understates the entropy of what is loosely bound.", "°C": [200, 300, 400], "forward": {"rev-vdW-DF2_zero_point_change_to_the_top_eV": -0.19, "rev-vdW-DF2_prefactor_over_the_top_at_300_°C_per_s": "3.2e+13", "log10_rate_constant_per_s": {"rev-vdW-DF2": [7.6, 8.7, 9.5], "r²SCAN+rVV10": [6.5, 7.8, 8.8], "optB88-vdW": [8.4, 9.4, 10.1], "RPBE": [8.4, 9.4, 10.1], "range": [1.9, 1.6, 1.3], "range_without_RPBE": [1.9, 1.6, 1.3]}}, "backward": {"rev-vdW-DF2_zero_point_change_to_the_top_eV": -0.06, "rev-vdW-DF2_prefactor_over_the_top_at_300_°C_per_s": "1.3e+14", "log10_rate_constant_per_s": {"rev-vdW-DF2": [8.3, 9.4, 10.2], "r²SCAN+rVV10": [6.5, 7.9, 8.9], "optB88-vdW": [9.5, 10.4, 11.0], "RPBE": [10.6, 11.3, 11.8], "range": [4.1, 3.4, 2.9], "range_without_RPBE": [3.0, 2.5, 2.1]}}}, "in_rev-vdW-DF2": {"apart": {"cyclo[CH2CH2CHCHCH]*": "C to 1 Co; C to 1 Si; C to 1 Co and 1 Si", "CpH*": "C to 1 Co (×2); C to 1 Si (×2)", "H*": "H to 1 Co and 1 Si"}, "along_the_path": {"before": {"eV_against_the_top_on_the_structures_mesh": -0.66, "parting_C5–H6_Å": 1.11, "bonded": "C to 1 Si"}, "top": {"eV_against_the_top_on_the_structures_mesh": 0.0, "parting_C5–H6_Å": 1.75, "bonded": "H to 1 Co; C to 1 Si"}, "after": {"eV_against_the_top_on_the_structures_mesh": -0.12, "parting_C5–H6_Å": 2.68, "bonded": "H to 1 Co and 1 Si; C to 1 Si"}}, "at_the_top": {"bonds_to_the_slab_Å": {"H6–Co(s)": [1.63], "C11–Si(s)": [2.09]}, "own_bonds_Å": {"C1–C3": 1.39, "C3–C5": 1.41, "C5–C8": 1.5, "C1–C11": 1.44, "C8–C11": 1.53}, "bader_charge_e": -0.3, "bader_charges_e": {"C1": -0.03, "C3": -0.02, "C5": -0.04, "C8": 0.03, "C11": -0.39}, "work_function_eV": {"clean": 5.15, "with_it": 4.22}, "d_band_centre_of_the_bonded_atoms_when_clean_eV": -1.26, "largest_move_of_a_slab_atom_Å": 0.12, "wavenumbers_cm-1": "450i 57 78 103 190 230 289 466 512 597 747 760 781 801 856 888 910 937 957 1029 1051 1083 1085 1222 1232 1247 1322 1387 1427 1443 2881 2967 3032 3098 3116 3132", "structure_Å": "C1 0.00 0.00 2.56; H2 1.04 0.31 2.57; C3 -1.09 0.82 2.86; H4 -1.04 1.88 3.08; C5 -2.27 0.07 2.69; H6 -2.53 0.37 0.99; H7 -3.27 0.42 2.94; C8 -1.90 -1.38 2.60; H9 -2.58 -2.00 1.99; H10 -1.91 -1.80 3.63; C11 -0.45 -1.30 2.14; H12 0.21 -2.16 2.30; Co(s) -2.39 -0.09 -0.56; Si(s) -0.47 -1.22 0.05"}}, "run_times": ["a search for a fragment's poses with the learned potential PET-MAD (120 atoms): 482 s on 16 vCPUs (AMD EPYC).", "a search for a step's saddles with the learned potential PET-MAD (120 atoms): 1,371 s on 16 vCPUs (AMD EPYC).", "rev-vdW-DF2 search for a saddle and its ends in our DFT code, with the learned potential PET-MAD choosing the steps (120 atoms): 720 s on 16 vCPUs (AMD EPYC).", "rev-vdW-DF2 relaxation of a slab in our DFT code (108 atoms): 32 s on 16 vCPUs (AMD EPYC).", "rev-vdW-DF2 single point on a slab in our DFT code, with a search for lower electronic states, 3 runs (108 to 120 atoms): 19 to 341 s each on 16 vCPUs (AMD EPYC).", "r²SCAN+rVV10 single point on a slab in our DFT code, with a search for lower electronic states, 2 runs (108 to 120 atoms): 115 to 199 s each on 16 vCPUs (AMD EPYC).", "optB88-vdW single point on a slab in our DFT code, with a search for lower electronic states, 2 runs (108 to 120 atoms): 45 to 64 s each on 16 vCPUs (AMD EPYC).", "RPBE single point on a slab in our DFT code, with a search for lower electronic states, 2 runs (108 to 120 atoms): 34 to 43 s each on 16 vCPUs (AMD EPYC).", "searches for saddles and their ends with a learned potential, and not DFT (120 atoms): 25 s on one shared H100.", "rev-vdW-DF2 force constants of an adsorbate by finite differences in our DFT code, 2 runs (120 atoms): 726 to 867 s each on 16 vCPUs (AMD EPYC)."]}